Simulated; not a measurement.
{"formula": "BaCu3O4", "space_group": "Cmmm", "property": "surface energy and band edges", "of": {"face": "(1 1 1)", "termination": "O, with Cu at 0.36 Å beneath it as cut"}, "method": {"name": "r²SCAN on a slab, with HSE06 for the band edges that are marked so", "program": "dft", "known_error": "Magnets with a gap are untested, and on ten faces of other crystals ionisation energies were on average 0.8 eV too low in r²SCAN and 0.4 eV off in HSE06, and up to 1.7 and 1.1 too low."}, "notes": ["The slab was started in the crystal's magnetic order, and no other was tried at the face.", "The band edges are the crystal's own, and leave out the face's states in the gap.", "The moments are sizes, for each element's outermost atoms, however deep those lie. Each is within a sphere whose radius is about 0.4 of its atom's shortest bond, so a change in that bond at the face changes the value by that alone.", "The cut breaks 10.3 Ba–O (2.81 Å) and 5.2 Cu–O (1.93 Å) bonds per nm², for the two new faces together.", "The slab's atoms weren't shaken in DFT, so any distortion that orders the orbitals at the face may have been missed. In our tests with a U on six faces whose ions have a choice of orbitals, shaking lowered two surface energies, by 12 and 23%.", "The slab is bare and stoichiometric. A learned potential (PET-OMat) chose its cut and starting positions, from which r²SCAN relaxed it, with its middle held. A reconstruction may have been missed.", "The remaining notes are on the crystal's structure and ground state.", "r²SCAN can choose the wrong magnetic order, or give one to a crystal that really has none."], "caution": "The crystal's structure or ground state is in some doubt; see the notes after the results.", "structure": {"cell": {"a": 5.508, "b": 10.973, "c": 3.955}, "sites": [["Ba", "2a", 0, 0, 0], ["Cu", "2c", 0.5, 0, 0.5], ["Cu", "4j", 0, 0.2472, 0.5], ["O", "8q", 0.2425, 0.3721, 0.5]], "relaxed_in": "r²SCAN", "starting_structure": "a calculated one from the Materials Project", "slab": {"atoms": 96, "thickness_A": 18.5, "surface_cell": {"a": 6.14, "b": 12.69, "gamma": 95.4}}}, "values": {"surface_energy_J_per_m2": 0.7, "ionisation_energy_eV": 4.19, "electron_affinity_eV": 3.61, "ionisation_energy_hse06_eV": 5.02, "electron_affinity_hse06_eV": 2.33, "gap_at_face_eV": 0.42, "empty_surface_states_below_conduction_bottom_eV": 0.17, "tensile_surface_stress_averaged_over_directions_N_per_m": 0.1, "outer_atoms_move_out_from_slab_middle_A": {"O": -0.42}, "moment_within_spheres_of_topmost_atoms_μB": {"Cu": 0.46}, "their_moment_within_spheres_in_the_crystal_μB": {"Cu": 0.57}}, "ground_state": {"method": "r²SCAN", "program": "dft", "energy_above_hull_meV_per_atom": 11, "magnetic_order": "antiferromagnetic"}, "notes_on_the_results": {"notes": ["The remaining notes are on the crystal's structure and ground state.", "Learned potentials relaxed some other structures of this formula and put them higher, and DFT didn't calculate them, so one may still be lower.", "Without a U, the gap in r²SCAN of a compound with moments on an open d shell can be several times too narrow."]}, "run_times": {"this_property": ["The learned potential PET-OMat, first guess at the structure, which DFT may not use (16 atoms): 13 s on 4 vCPUs (AMD EPYC).", "The learned potential PET-OMat, screening and relaxations of candidate slabs, 4 runs: from 59 s (at most 96 atoms, 1 face) to 9.0 min (at most 96 atoms, 13 faces) on 16 vCPUs, summing to 15 min.", "r²SCAN relaxation in a fixed cell, 7 runs (spin-polarised, cell with vacuum): from 9.4 min (64 atoms, 8 k-points, 5 steps) to 3.1 h (96 atoms, 21 k-points, 5 steps) on 16 vCPUs, summing to 6.3 h.", "r²SCAN single point, 13 runs (spin-polarised): from 19 s (16 atoms, 165 k-points) to 93 min (64 atoms, 40 k-points, cell with vacuum) on 16 vCPUs, summing to 3.2 h.", "r²SCAN single point, 2 runs (96 atoms, 40 k-points, spin-polarised, cell with vacuum): 41 to 52 min each on 32 vCPUs.", "r²SCAN single point with band energies, 2 runs (96 atoms, 15 k-points, bands at 17 k-points, spin-polarised, cell with vacuum): 15 to 58 min each on 16 vCPUs (AMD EPYC).", "r²SCAN single point with band energies, 2 runs (16 atoms, bands at 1 k-point, spin-polarised): 14 s (45 k-points) and 23 s (108 k-points) on 4 vCPUs (AMD EPYC).", "HSE06 single point with band energies (16 atoms, 45 k-points, bands at 9 k-points, spin-polarised): 6.8 min on 16 vCPUs (AMD EPYC).", "HSE06 single point, 2 runs (64 atoms, 6 k-points, spin-polarised, cell with vacuum): 94 min to 1.8 h each on 32 vCPUs (Intel Xeon).", "HSE06 single point, unfinished (64 atoms, 8 k-points, spin-polarised, cell with vacuum): 5.0 h on 32 vCPUs (AMD EPYC).", "Together these used 497 vCPU-hours.", "These runs were for 4 cuts of its faces together."]}}